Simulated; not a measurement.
{"formula": "Gd3Ga5O12", "space_group": "Ia-3d", "property": "the elastic constants, and the bulk, shear and Young's moduli", "method": {"name": "small strains, starting from the crystal as relaxed in r²SCAN+D3", "program": "our DFT code", "run_in": "r²SCAN+D3", "as_run": ["Our DFT code strained the relaxed crystal, in r²SCAN+D3."], "in_general": "The cell is strained slightly along each independent direction, its atoms are relaxed, and the elastic constants are read from the stresses, in the ground state's own method and magnetic order. The moduli are Hill's means for a dense polycrystal at 0 K. They say how a perfect crystal gives at first, and nothing of when it yields or breaks. Our DFT code, VASP or ABINIT gives the forces and stresses, and our own scripts fit the constants to them. Outside our DFT code they also relax the atoms, and they correct VASP's stress for its cutoff."}, "notes": ["Our DFT code strained the relaxed crystal, in r²SCAN+D3."], "structure": {"cell": {"a": 12.34}, "sites": [["Gd", "24c", 0.125, 0, 0.25], ["Ga", "16a", 0, 0, 0], ["Ga", "24d", 0.375, 0, 0.25], ["O", "96h", 0.0288, 0.0542, 0.6492]], "relaxed_in": "r²SCAN+D3", "starting_structure": "a measured one from the Crystallography Open Database"}, "values": {"bulk_modulus_in_GPa": 177, "shear_modulus_in_GPa": 88, "Young's_modulus_in_GPa": 226}, "notes_on_the_results": {"notes": ["Elastic constants in GPa (atoms relaxed under strains of about 1%, averaged over magnetic domains): C₁₁ = 290, C₁₂ = 121, C₄₄ = 89.5.", "A polycrystal, by Hill's mean: bulk modulus 177 GPa, shear modulus 87.5 GPa, Young's modulus 226 GPa, Poisson's ratio 0.29."]}, "run_times": {"this_calculation": ["Our DFT code, r²SCAN+D3 relaxation in a fixed cell for the elastic constants, 5 runs (80 atoms, 3×3×3 k-mesh, spin-polarised): from 6.1 min (3 steps) to 40 min (6 steps) on 16 vCPUs, summing to 1.7 h."]}}